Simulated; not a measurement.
{"film": "amorphous Ga₂O₃", "defect": "one added H", "series": "Added H atoms in amorphous Ga₂O₃, from site to site", "method": "Plane-wave PAW DFT in our DFT code, at the one k-point (¼, ¼, ¼) and at the film's own fixed lattice. r²SCAN found the structures, with the middle of a smooth cutoff at 330 eV in the searches and then at 540 eV. HSE06, DD-PBE0 and HISS are single points at those structures, at 510 eV. DD-PBE0 has 1/ε∞ = 0.307 of exact exchange, by the film's calculated ε∞, and HISS is a double range-separated hybrid. An even number of electrons was relaxed without spin, and then tested for a lower magnetic state in r²SCAN, but in the hybrids only at saddles with a narrow gap. \"HSE06, relaxed\" is no single point, but has each structure converged again in HSE06. At each charge DFT relaxed starting structures about the site, and for a full shell that stayed there a learned potential proposed more. The lowest form at the site was taken, which needn't be the lowest in the cell. Where hops were searched, it then settled, step by step, into any lower minimum that it reaches with its electrons kept, either over less than 0.2 eV or, if that minimum is no hop away, by a way no higher than its lowest hop. Values are for the settled form unless they say otherwise. H was searched throughout one sphere, of radius 3.5 Å about an O, so its forms lie at different places. At +1 it's a hydroxyl. At −1 it was searched as H⁻ on metal, and separately as a hydroxyl beside two electrons that metals trap within 4.2 Å of the H, and a level takes the lower of those in each method unless it says otherwise. That second search mostly began by drawing two metals together as the O between them made way. It had no learned potential, hops or settling, so how fast its form arises is unknown, and charge 0 wasn't started from it. A hop moves an O or H by over 1.5 Å to another site, or changes what an H is bonded to. It keeps any trapped electrons at every minimum and saddle on its way, and in r²SCAN has a barrier back of at least 0.15 eV. Its barrier is r²SCAN's highest saddle over the start, with no zero-point energy or correction for images. Where it has several, those within 0.1 eV of that one were tested too, and some lower ones, as where its prefactor is large. Its rate adds the waiting time over any of them that lengthens the wait by a quarter or more in some method. An untested one may still be the slowest. A rate is along that one way, and counts no time in any minimum but the start. A hop's end may fall further. A single hop may be undone, so these aren't the activation energies of diffusion. Climbing-image nudged elastic bands (NEBs) ran towards the likeliest neighbouring minima. A saddle was sought at each hump, and any that converged was relaxed down both sides, until saddles, or NEBs with no hump, joined the two ends, or a few rounds had run. The lowest hops found are given, with each sort of end in turn. Rates are from harmonic transition-state theory with quantum modes and no thermal expansion, times Skodje and Truhlar's tunnelling factor for a parabolic barrier. A prefactor is one saddle's rate divided by exp(−barrier/kT), so it includes the zero-point energy, which the barrier leaves out. Every method's rate has r²SCAN's prefactor, in which any other mode within 15 cm⁻¹ of zero counts as 15. The modes are the whole cell's, at the lower cutoff. Structures and charges are r²SCAN's. In, Ga and Zn count as bonded to O within 2.65, 2.35 and 2.5 Å, and to H within 2.45, 2.2 and 2.25. A bond to O is broken or made if it passes that by 0.15 Å on both sides. Coordinates are in Å from the O, the vacant site, the H or the middle of two H.", "film's_making": "The film is modelled by 8 cubic, periodic and stoichiometric cells of 180 atoms, with no surface and no hydrogen of their own. A learned potential cooled each from a melt, at 10 K/ps from 1,900 to 700 K, at no pressure. r²SCAN relaxed the cells to zero pressure, though a cube keeps a shear stress of about 1 GPa, and aged them: it put a vacancy (neutral, and +2) or a proton at each O, or a hydride beside each metal atom, relaxed, undid that and relaxed again, and kept any form that was over 0.04 eV lower with no O–O or metal–metal bond. A wider search can still find lower ones. A sputtered or ALD film isn't made so, and its structure may differ.", "known_errors": "At 34 sites r²SCAN's search was repeated with twice the effort and another seed. Of their 50 lowest barriers, 37 stayed within 0.05 eV. The rest moved by a median of 24%, and three several-fold, mostly as the defect began in another form. At the full cutoff and with opposite finite differences, 12 hops' r²SCAN prefactors moved by 0.08 of a decade (root mean square; 20%), but the harmonic approximation itself wasn't tested. Converged again in cells eight times as large, in r²SCAN at the lower cutoff, 61 barriers moved by 0.10 eV (root mean square; 12% of their mean), and most where the defect rearranges the film widely. Nine more had saddles whose filled level lay over r²SCAN's conduction edge or within 0.3 eV of it, and at least four of those ionised. Even with their electrons kept at the defect, the nine fell by 25% on average (17% in HSE06 at those structures), and two by over 75%. At the same structures, 31 r²SCAN barriers differed in VASP by 0.05 eV (root mean square; 6%). Against the RPA at the same structures, 36 barriers of defects with H were on average 12% lower in r²SCAN, and 7 to 8% in HSE06 and DD-PBE0, while HISS's scattered by 12%. For 24 of bare vacancies, the root mean square difference was 5% in HSE06 and DD-PBE0, 10% in r²SCAN and 14% in HISS. ", "lab_check": "We found no measurement of single hops in a film, or of H⁻'s, so only H⁺'s long-range diffusion was tested. For H⁺ in crystalline In₂O₃, HSE06's diffusivity at 450 °C was 6 times the measured one, within our bar of 30 times, but its activation energy was 44% (0.21 eV) too high, which misses our bar of 25%. In amorphous InGaZnO₄, HSE06's diffusivity (a geometric mean of eight cells) was off from four measured ones by a factor of 12 (from the logarithms' root mean square), within the bar of 30, being about 12 times too low at 100 °C and 19 times too high at 400. Its activation energy was 54% (0.44 eV) over the slope through those four, which misses the bar of 25%, and the other methods' were 46 to 68% over. The search was widened after the first comparison, in which HSE06 had a factor of 14 and 61%. The four are from one study, by way of a later paper's figure, of films rich in H whose ratio we took to be 1:1:1, and don't lie on one line: deuterium's slope up to 200 °C is 0.89 eV, and H's from 300 °C is 1.29. In crystalline ZnO, where we set no bar as measured slopes disagree, HSE06's diffusivity at 300 °C was about 85 times two measured ones, which traps may lower. Models of films' anneals and transistors' drift that were built on like calculations have missed their tests against measurements.", "cell": {"atoms": "Ga72 O108", "side_Å": 12.82, "film's_density_g/cm³": 5.26}, "site": "cell 4, site 93, an O that was chosen at random, apart from its cell's others", "charges": [{"charge": "+1", "start": {"hydrogen_is": "a hydroxyl", "hydrogen": [{"nearest_O_Å": 1.006, "next_O_Å": 1.57, "between_those_O_Å": 2.57, "nearest_O's_metals": "Ga at 2.00 Å (6 O), Ga at 2.00 Å (5 O), Ga at 2.32 Å (5 O)", "Bader_charge_e": 0.62}]}, "search": "17 relaxations at neighbouring places, 24 NEBs and 26 saddles", "hops": [{"hop": "the proton moves to another O", "saddles_on_the_way": 2, "at_the_highest": "H turns on its O", "H_moves_Å": [3.86], "film's_change": {"furthest_move": "O by 0.43 Å", "bonds_broken": "1 Ga–O", "bonds_made": "1 Ga–O"}, "saddle": {"its_unstable_mode_moves_most": "H", "hydrogen": [{"nearest_O_Å": 0.952, "next_O_Å": 2.39, "between_those_O_Å": 2.94, "nearest_O's_metals": "Ga at 1.89 Å (6 O), Ga at 1.91 Å (5 O)", "Bader_charge_e": 0.55}], "atoms_within_3.5_Å_of_the_moving_H_xyz": "H 0.00 0.00 0.00; O 0.70 0.37 0.52; Ga -1.95 -0.23 -0.95; O -2.23 0.54 0.67; O -0.87 0.31 -2.30; Ga 0.21 1.17 2.18; Ga 2.31 -0.59 0.70; O -1.71 -1.96 -0.28; O 0.99 -2.32 0.75; O 0.82 2.44 -1.22; Ga -0.11 -2.81 -0.61; O 0.44 -1.98 -2.17; O -0.71 2.61 1.33; O -0.98 0.11 3.05; O 2.03 0.24 2.60; Ga -0.29 2.03 -2.60; O 3.19 1.11 0.22; Ga -2.67 -0.68 2.09; Ga 2.20 -1.36 -2.32", "imaginary_wavenumber_cm⁻¹": 592}, "end": {"hydrogen_is": "a hydroxyl", "hydrogen": [{"nearest_O_Å": 0.971, "next_O_Å": 2.26, "between_those_O_Å": 2.61, "nearest_O's_metals": "Ga at 1.89 Å (5 O), Ga at 1.90 Å (4 O)", "Bader_charge_e": 0.62}]}, "end_over_the_start_eV": {"r²SCAN": 0.47, "HSE06": 0.47, "DD-PBE0": 0.48, "HISS": 0.5, "HSE06, relaxed": 0.47}, "barrier_eV": {"r²SCAN": 0.94, "HSE06": 0.93, "DD-PBE0": 0.92, "HISS": 0.9, "HSE06, relaxed": 0.93}, "barrier's_range_across_methods": {"eV": 0.04, "percent_of_their_mean": 4}, "zero-point_change_eV": -0.03, "rates": {"100 °C": {"prefactor_THz": 150.0, "log10_of_the_rate_per_second": {"r²SCAN": 1.5, "HSE06": 1.6, "DD-PBE0": 1.7, "HISS": 2.0, "HSE06, relaxed": 1.6}, "range_in_decades": 0.5, "H's_rate_over_D's": 1.5}, "250 °C": {"prefactor_THz": 150.0, "log10_of_the_rate_per_second": {"r²SCAN": 5.1, "HSE06": 5.2, "DD-PBE0": 5.3, "HISS": 5.5, "HSE06, relaxed": 5.2}, "range_in_decades": 0.4, "H's_rate_over_D's": 1.3}, "400 °C": {"prefactor_THz": 160.0, "log10_of_the_rate_per_second": {"r²SCAN": 7.2, "HSE06": 7.2, "DD-PBE0": 7.3, "HISS": 7.5, "HSE06, relaxed": 7.2}, "range_in_decades": 0.3, "H's_rate_over_D's": 1.3}}}, {"hop": "the proton moves to another O", "saddles_on_the_way": 2, "H_moves_Å": [3.84], "film's_change": {"furthest_move": "Ga by 0.40 Å"}, "saddle": {"its_unstable_mode_moves_most": "H", "hydrogen": [{"nearest_O_Å": 1.15, "next_O_Å": 1.34, "between_those_O_Å": 2.41, "nearest_O's_metals": "Ga at 1.88 Å (4 O), Ga at 1.88 Å (4 O)", "Bader_charge_e": 0.61}], "atoms_within_3.5_Å_of_the_moving_H_xyz": "H 0.00 0.00 0.00; O -0.82 -0.67 -0.45; O 0.79 1.09 -0.08; Ga -1.17 0.92 -1.39; O 1.64 -1.42 0.06; Ga 0.45 -1.81 -1.24; O -1.96 1.66 0.08; Ga 2.59 0.46 0.05; Ga 0.58 2.17 1.47; Ga -2.31 0.48 1.54; O -0.65 1.24 2.48; O 0.84 -0.91 -2.79; O -2.12 -1.36 2.10; O -0.43 1.44 -2.96; O 2.38 1.31 1.95", "imaginary_wavenumber_cm⁻¹": 809}, "end": {"hydrogen_is": "a hydroxyl", "hydrogen": [{"nearest_O_Å": 0.976, "next_O_Å": 2.14, "between_those_O_Å": 2.88, "nearest_O's_metals": "Ga at 1.94 Å (4 O), Ga at 1.96 Å (5 O), Ga at 2.29 Å (5 O)", "Bader_charge_e": 0.61}]}, "end_over_the_start_eV": {"r²SCAN": 0.71, "HSE06": 0.77, "DD-PBE0": 0.8, "HISS": 0.86, "HSE06, relaxed": 0.77}, "barrier_eV": {"r²SCAN": 1.33, "HSE06": 1.37, "DD-PBE0": 1.42, "HISS": 1.49, "HSE06, relaxed": 1.38}, "barrier's_range_across_methods": {"eV": 0.15, "percent_of_their_mean": 11}, "zero-point_change_eV": -0.13, "rates": {"100 °C": {"prefactor_THz": 900.0, "log10_of_the_rate_per_second": {"r²SCAN": -3.0, "HSE06": -3.6, "DD-PBE0": -4.2, "HISS": -5.1, "HSE06, relaxed": -3.6}, "range_in_decades": 2.1, "H's_rate_over_D's": 3.6}, "250 °C": {"prefactor_THz": 310.0, "log10_of_the_rate_per_second": {"r²SCAN": 1.7, "HSE06": 1.3, "DD-PBE0": 0.8, "HISS": 0.2, "HSE06, relaxed": 1.2}, "range_in_decades": 1.5, "H's_rate_over_D's": 2.4}, "400 °C": {"prefactor_THz": 190.0, "log10_of_the_rate_per_second": {"r²SCAN": 4.3, "HSE06": 4.0, "DD-PBE0": 3.6, "HISS": 3.1, "HSE06, relaxed": 4.0}, "range_in_decades": 1.1, "H's_rate_over_D's": 2.0}}}, {"hop": "the proton moves to another O", "saddles_on_the_way": 1, "H_moves_Å": [3.09], "film's_change": {"furthest_move": "O by 0.74 Å", "move_over_0.5_Å": "1 O and 1 Ga", "bonds_broken": "1 Ga–O"}, "saddle": {"its_unstable_mode_moves_most": "H", "hydrogen": [{"nearest_O_Å": 1.183, "next_O_Å": 1.26, "between_those_O_Å": 2.43, "nearest_O's_metals": "Ga at 1.91 Å (5 O), Ga at 1.93 Å (4 O)", "Bader_charge_e": 0.6}], "atoms_within_3.5_Å_of_the_moving_H_xyz": "H 0.00 0.00 0.00; O 1.11 0.37 -0.16; O -1.09 -0.63 0.15; Ga 0.15 -1.99 0.52; Ga 0.81 0.84 -1.98; O -1.11 1.47 -1.63; Ga -1.78 0.08 1.74; O 0.18 -0.95 2.31; O 1.19 -2.25 -1.03; Ga 2.81 -0.52 -0.40; Ga -1.52 2.54 -0.14; O 0.27 3.05 -0.18; Ga 0.87 0.63 2.92; O 0.21 -0.52 -3.14; O -2.68 1.57 0.96; O -0.87 1.33 2.92; O 2.70 0.23 -2.10; Ga 0.26 -2.32 -2.59", "imaginary_wavenumber_cm⁻¹": 802}, "end": {"hydrogen_is": "a hydroxyl", "hydrogen": [{"nearest_O_Å": 1.023, "next_O_Å": 1.53, "between_those_O_Å": 2.54, "nearest_O's_metals": "Ga at 1.91 Å (4 O), Ga at 2.00 Å (5 O), Ga at 2.23 Å (6 O)", "Bader_charge_e": 0.63}]}, "end_over_the_start_eV": {"r²SCAN": 0.47, "HSE06": 0.48, "DD-PBE0": 0.49, "HISS": 0.51, "HSE06, relaxed": 0.48}, "barrier_eV": {"r²SCAN": 1.33, "HSE06": 1.34, "DD-PBE0": 1.38, "HISS": 1.43, "HSE06, relaxed": 1.34}, "barrier's_range_across_methods": {"eV": 0.1, "percent_of_their_mean": 7}, "zero-point_change_eV": -0.13, "rates": {"100 °C": {"prefactor_THz": 3800.0, "log10_of_the_rate_per_second": {"r²SCAN": -2.5, "HSE06": -2.6, "DD-PBE0": -3.0, "HISS": -3.7, "HSE06, relaxed": -2.5}, "range_in_decades": 1.3, "H's_rate_over_D's": 3.9}, "250 °C": {"prefactor_THz": 1300.0, "log10_of_the_rate_per_second": {"r²SCAN": 2.3, "HSE06": 2.2, "DD-PBE0": 1.8, "HISS": 1.3, "HSE06, relaxed": 2.2}, "range_in_decades": 0.9, "H's_rate_over_D's": 2.6}, "400 °C": {"prefactor_THz": 760.0, "log10_of_the_rate_per_second": {"r²SCAN": 4.9, "HSE06": 4.8, "DD-PBE0": 4.6, "HISS": 4.2, "HSE06, relaxed": 4.8}, "range_in_decades": 0.7, "H's_rate_over_D's": 2.1}}}]}, {"charge": "−1", "start": {"hydrogen_is": "H on metal", "hydrogen": [{"nearest_O_Å": 2.617, "its_metals": "Ga at 1.53 Å (3 O)", "Bader_charge_e": -0.37}]}, "search": "62 relaxations at neighbouring places, 24 NEBs and 30 saddles", "hops": [{"hop": "from H on metal to a hydroxyl", "saddles_on_the_way": 1, "H_moves_Å": [1.58], "film's_change": {"furthest_move": "O by 0.83 Å", "move_over_0.5_Å": "1 O"}, "saddle": {"its_unstable_mode_moves_most": "H", "hydrogen": [{"nearest_O_Å": 1.361, "next_O_Å": 2.56, "between_those_O_Å": 2.87, "nearest_O's_metals": "Ga at 2.05 Å (5 O), Ga at 2.09 Å (5 O), Ga at 2.10 Å (6 O)", "its_metals": "Ga at 1.68 Å (3 O)", "Bader_charge_e": 0.11}], "atoms_within_3.5_Å_of_the_moving_H_xyz": "H 0.00 0.00 0.00; O 0.79 -1.11 0.06; Ga -1.61 0.38 -0.29; O -2.06 -1.53 0.10; O 2.19 1.40 -0.30; O 0.80 0.24 -2.55; Ga -0.58 -2.63 -0.37; Ga 1.73 -1.29 -1.75; Ga 0.94 -1.79 2.04; O -0.45 -0.63 2.86; Ga 2.90 -0.10 0.58; O 2.09 -0.21 2.20; O -2.31 0.39 -2.13; Ga 1.66 1.81 -2.03; Ga 0.67 0.90 2.99; O -3.05 1.16 0.59; O 0.72 -2.83 -1.77; O -0.01 2.66 -2.14; Ga -1.00 1.24 -3.07; O -0.06 -3.23 1.33", "imaginary_wavenumber_cm⁻¹": 1095}, "end": {"hydrogen_is": "a hydroxyl", "hydrogen": [{"nearest_O_Å": 1.001, "next_O_Å": 2.49, "between_those_O_Å": 2.83, "nearest_O's_metals": "Ga at 2.10 Å (5 O), Ga at 2.18 Å (5 O), Ga at 2.20 Å (6 O)", "Bader_charge_e": 0.51}], "trapped_electrons": {"of_the_highest_filled_level": "Ga with 3 O has 36% (and gains 1.00 e)"}}, "end_over_the_start_eV": {"r²SCAN": 0.54, "HSE06": 0.58, "DD-PBE0": 0.67, "HISS": 0.83, "HSE06, relaxed": 0.58}, "barrier_eV": {"r²SCAN": 0.89, "HSE06": 0.99, "DD-PBE0": 1.07, "HISS": 1.21, "HSE06, relaxed": 0.99}, "barrier's_range_across_methods": {"eV": 0.32, "percent_of_their_mean": 31}, "zero-point_change_eV": -0.08, "rates": {"100 °C": {"prefactor_THz": 330.0, "log10_of_the_rate_per_second": {"r²SCAN": 2.5, "HSE06": 1.2, "DD-PBE0": 0.1, "HISS": -1.8, "HSE06, relaxed": 1.2}, "range_in_decades": 4.3, "H's_rate_over_D's": 3.0}, "250 °C": {"prefactor_THz": 130.0, "log10_of_the_rate_per_second": {"r²SCAN": 5.5, "HSE06": 4.6, "DD-PBE0": 3.8, "HISS": 2.5, "HSE06, relaxed": 4.6}, "range_in_decades": 3.1, "H's_rate_over_D's": 2.0}, "400 °C": {"prefactor_THz": 87.0, "log10_of_the_rate_per_second": {"r²SCAN": 7.3, "HSE06": 6.6, "DD-PBE0": 5.9, "HISS": 4.9, "HSE06, relaxed": 6.6}, "range_in_decades": 2.4, "H's_rate_over_D's": 1.8}}}, {"hop": "H moves among the metals", "saddles_on_the_way": 2, "H_moves_Å": [3.7], "film's_change": {"furthest_move": "O by 0.85 Å", "move_over_0.5_Å": "3 O", "bonds_broken": "1 Ga–O", "bonds_made": "1 Ga–O"}, "saddle": {"its_unstable_mode_moves_most": "H", "hydrogen": [{"nearest_O_Å": 2.367, "its_metals": "Ga at 1.69 Å (5 O)", "Bader_charge_e": -0.49}], "atoms_within_3.5_Å_of_the_moving_H_xyz": "H 0.00 0.00 0.00; Ga 1.11 -0.58 -1.13; Ga -1.89 -0.45 1.24; O 0.37 -2.28 -0.53; O 0.37 0.86 -2.25; O -0.40 -0.87 2.32; Ga 0.61 -2.06 1.31; O 2.36 0.90 -0.39; O -1.95 1.40 0.95; Ga -1.49 0.59 -2.31; O 0.70 1.93 2.13; Ga 1.98 2.20 0.84; O -2.26 -2.08 0.38; O -1.16 -1.21 -2.64; O -2.93 0.28 -1.16; Ga -1.41 -2.57 -1.31; Ga -1.04 2.65 1.88", "imaginary_wavenumber_cm⁻¹": 150}, "end": {"hydrogen_is": "H on metal", "hydrogen": [{"nearest_O_Å": 2.387, "its_metals": "Ga at 1.74 Å (4 O), Ga at 1.87 Å (5 O)", "Bader_charge_e": -0.51}]}, "end_over_the_start_eV": {"r²SCAN": 1.08, "HSE06": 1.06, "DD-PBE0": 1.08, "HISS": 1.15, "HSE06, relaxed": 1.06}, "barrier_eV": {"r²SCAN": 1.46, "HSE06": 1.48, "DD-PBE0": 1.53, "HISS": 1.68, "HSE06, relaxed": 1.48}, "barrier's_range_across_methods": {"eV": 0.22, "percent_of_their_mean": 14}, "zero-point_change_eV": -0.04, "rates": {"100 °C": {"prefactor_THz": 33.0, "log10_of_the_rate_per_second": {"r²SCAN": -6.3, "HSE06": -6.5, "DD-PBE0": -7.2, "HISS": -9.2, "HSE06, relaxed": -6.5}, "range_in_decades": 3.0, "H's_rate_over_D's": 1.3}, "250 °C": {"prefactor_THz": 25.0, "log10_of_the_rate_per_second": {"r²SCAN": -0.7, "HSE06": -0.9, "DD-PBE0": -1.4, "HISS": -2.8, "HSE06, relaxed": -0.9}, "range_in_decades": 2.1, "H's_rate_over_D's": 1.2}, "400 °C": {"prefactor_THz": 22.0, "log10_of_the_rate_per_second": {"r²SCAN": 2.4, "HSE06": 2.2, "DD-PBE0": 1.9, "HISS": 0.7, "HSE06, relaxed": 2.2}, "range_in_decades": 1.6, "H's_rate_over_D's": 1.2}}}]}], "note_on_the_runs": "A run of rough relaxations has up to four, with the time of all and the steps of the longest.", "run_times": ["rough r²SCAN relaxations of a search, in our DFT code, 23 runs (181 atoms): 79 to 577 s each on 8 vCPUs (AMD EPYC, Intel Xeon).", "rough r²SCAN bands, with their saddles and descents, in our DFT code, 48 runs (181 atoms): 146 to 3,007 s each on 8 vCPUs (AMD EPYC, Intel Xeon).", "r²SCAN saddle search and single point, in our DFT code, 5 runs (181 atoms): 296 to 367 s each on 8 vCPUs (AMD EPYC).", "single points in HSE06, DD-PBE0, HISS, with the search for lower states, in our DFT code, 10 runs (181 atoms): 37 to 55 s each on one H200.", "HSE06 saddle search and single point, in our DFT code, 5 runs (181 atoms): 24 to 33 s each on one H200.", "r²SCAN relaxation and single point, in our DFT code, 5 runs (181 atoms): 229 to 290 s each on 8 vCPUs (AMD EPYC).", "HSE06 relaxation and single point, in our DFT code, 5 runs (181 atoms): 21 to 30 s each on one H200.", "the whole cell's rough r²SCAN force constants, by finite differences, in our DFT code, 7 runs (181 atoms): 165 to 215 s each on one H200."]}